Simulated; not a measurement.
{"step": "SiH2F2* → SiH2F* + F*", "face": "MnP-type RhSi(011)", "about": "Part of a network of reactions for the thermal atomic layer deposition of RhSi on itself. The slab was cut from the crystal at rev-vdW-DF2's lattice (a = 5.570, b = 3.107, c = 6.393 Å), and is 7.0 Å thick, with its lowest 50% of atoms held and Si outermost. In rev-vdW-DF2 it had the lowest surface energy of 38 endings of 9 low-index faces that aren't polar, each in its smallest cell, at chemical potentials midway between those of the film's equilibria with its two neighbouring solids. In rev-vdW-DF2's tests of this slab with Cl, CO and an adatom, a finer k-mesh than the energies' moved an energy of adsorption by up to 0.02 eV (1.2%), and more held layers by 0.05 eV (3.8%), where the percentages are of those energies' mean size. The film is taken to be this form of the crystal, though it may grow in another, or be amorphous.", "method": "Plane-wave PAW DFT in our DFT code. rev-vdW-DF2 made the structures and vibrations, from starts that learned potentials proposed, and r²SCAN+rVV10, optB88-vdW and RPBE are single points on those structures. optB88-vdW is close kin to rev-vdW-DF2, so their agreement shows little, and RPBE has no dispersion, so it binds large fragments too weakly. A star marks what is adsorbed. Each fragment is alone in its cell on a clean face, where a film that grows is crowded and rough. Energies are electronic, with no zero-point energy unless they say so. The slab is Rh48Si48, with its lowest 48 atoms held, in a cell of 1.58 nm² by 22.5 Å, with a dipole correction. Its k-mesh is 2×2 shifted for structures and 2×2 shifted for energies, which are extrapolated from a Gaussian smearing of 0.2 eV. Each energy had a search for lower electronic states. rev-vdW-DF2's also tested for a magnet, and the other methods have spin only where it found one. Wavenumbers are with the slab held still, so by the reduced mass the stretch of a bond to one of its atoms is too low, by up to about half where that atom is much the lighter. Reactants and products are each at their lowest found, and apart, from runs that aren't among those timed here. For a metal complex that any cycle doses, a whole silane, H2, O2, O3 and N2O, that is only among the forms in which it lands from the gas. Free molecules and solids were relaxed in rev-vdW-DF2 too, in cells and meshes of their own, and each method has one cutoff for them and the slab. Atoms count as bonded within 1.22 times the sum of their covalent radii plus 0.1 Å, and hollows of different stacking aren't told apart.", "search": "The learned potential PET-MAD began 18 scans and 40 guesses with the bonds half made, and refined the lowest, which it also tried at 24 other places. Another learned potential climbed from 32 copies of the lowest tops. DFT tried 2 of the lowest paths, and a lower one may exist. Moves between sites and conformers are taken to be faster than the step. One calculator jumped between all these structures, which is the likely cause of any warning on its trajectory's energy.", "known_errors": ["Against 15 barriers of small molecules on Ru, Rh, Ir and NiAl, derived from measurements (three are those of functionals that match molecular beams, one of them RPBE), the mean absolute error was 0.41 eV (46% of the mean size) in rev-vdW-DF2, 0.50 (55%) in r²SCAN+rVV10, 0.35 (39%) in optB88-vdW and 0.16 (18%) in RPBE. On average rev-vdW-DF2 put the 7 from the gas 0.56 eV (77%) too low, the 5 splittings on the surface 0.29 eV (31%) too low and the 3 recombinations 0.28 eV (22%) too high. In rev-vdW-DF2, 29 differences between them of over 0.2 eV (0.87 on average) were 58% off, and 86% had the right sign. So rev-vdW-DF2 missed our pass mark (0.2 eV and 25%, with differences under 50% off and 85% right in sign). RPBE met it. Trends between faces are barely tested. No measured case had a halogen, a precursor or a large ligand, or was on Mo or a silicide.", "A random 162 steps were searched again on PET-MAD alone, about three times as hard and from another seed. In rev-vdW-DF2 its top was over 0.1 eV lower (about 14% of a typical barrier) in 24, and that much higher in 11. Only 10 of the lower ones were converged saddles that lead to the products, and those were at most 0.5 eV lower.", "As a test of the program alone, VASP made r²SCAN+rVV10 single points on the same structures for 1099 steps of smaller fragments without spin. Its barriers differed from our DFT code's by a mean 0.004 eV (0.6% of their mean size), and by at most 0.03."], "outcome": "The top is a saddle that was converged on DFT's forces, with a negative curvature along its mode. DFT relaxations from its two sides gave the structures before and after it. Those could stop at 0.05 eV/Å, so either may be a shelf and no true minimum.", "top_above_the_reactants_eV": {"rev-vdW-DF2": 0.35, "r²SCAN+rVV10": 0.35, "optB88-vdW": 0.33, "RPBE": 0.41, "range": "0.08 eV, 22% of their mean size (0.02 eV without RPBE)"}, "top_above_the_free_molecule_eV": {"rev-vdW-DF2": -0.19, "r²SCAN+rVV10": -0.32, "optB88-vdW": -0.18, "RPBE": 0.47, "range": "0.79 eV, 272% of their mean size (0.14 eV without RPBE)", "signs": "differ, but only by RPBE's"}, "reaction_energy_eV": {"rev-vdW-DF2": -0.91, "r²SCAN+rVV10": -0.99, "optB88-vdW": -0.89, "RPBE": -0.9, "range": "0.10 eV, 11% of their mean size (0.10 eV without RPBE)", "signs": "agree"}, "rates": {"about": "By transition-state theory, at kT/h over the highest in free energy of the top and the two sides, with no tunnelling, diffusion or count of equivalent paths. Where two fragments meet, a constant is per site, and is to be multiplied by both coverages. The adsorbate's atoms vibrate harmonically on a rigid slab, with imaginary modes and those under 50 cm⁻¹ raised to that, which understates the entropy of what is loosely bound.", "°C": [200, 300, 400], "forward": {"rev-vdW-DF2_zero_point_change_to_the_top_eV": -0.03, "rev-vdW-DF2_prefactor_over_the_top_at_300_°C_per_s": "2.2e+12", "log10_rate_constant_per_s": {"rev-vdW-DF2": [8.8, 9.5, 9.9], "r²SCAN+rVV10": [8.9, 9.5, 10.0], "optB88-vdW": [9.1, 9.7, 10.1], "RPBE": [8.2, 9.0, 9.5], "range": [0.9, 0.7, 0.6], "range_without_RPBE": [0.3, 0.2, 0.2]}}, "backward": {"rev-vdW-DF2_zero_point_change_to_the_top_eV": -0.01, "rev-vdW-DF2_prefactor_over_the_top_at_300_°C_per_s": "6.7e+12", "log10_rate_constant_per_s": {"rev-vdW-DF2": [-0.5, 1.9, 3.5], "r²SCAN+rVV10": [-1.3, 1.2, 3.0], "optB88-vdW": [-0.1, 2.2, 3.8], "RPBE": [-1.0, 1.5, 3.2], "range": [1.2, 1.0, 0.8], "range_without_RPBE": [1.2, 1.0, 0.8]}}, "from_the_gas": {"about": "Of an ideal gas that is trapped at every collision, and then either leaves or takes this step, on 15 sites a nm².", "collisions_per_site_and_s_at_10_Pa": [9800.0, 8900.0, 8200.0], "log10_chance_per_collision": {"rev-vdW-DF2": [-1.8, -2.1, -2.2], "r²SCAN+rVV10": [-0.6, -1.0, -1.3], "optB88-vdW": [-2.0, -2.3, -2.4], "RPBE": [-8.9, -7.9, -7.2], "range": [8.3, 6.9, 5.9], "range_without_RPBE": [1.4, 1.3, 1.1]}}}, "in_rev-vdW-DF2": {"apart": {"SiH2F2*": "Si to 1 Rh; H to 1 Rh", "F*": "F to 1 Si", "SiH2F*": "Si to 2 Rh; H to 1 Rh"}, "along_the_path": {"before": {"eV_against_the_top_on_the_structures_mesh": -0.29, "parting_Si2–F5_Å": 1.75, "bonded": "Si to 1 Rh and 1 Si; H to 1 Rh; F to 1 Si"}, "top": {"eV_against_the_top_on_the_structures_mesh": 0.0, "parting_Si2–F5_Å": 2.2, "bonded": "Si to 1 Rh and 1 Si; F to 1 Si"}, "after": {"eV_against_the_top_on_the_structures_mesh": -1.43, "parting_Si2–F5_Å": 3.09, "bonded": "Si to 2 Rh; H to 1 Si; F to 1 Si"}}, "at_the_top": {"bonds_to_the_slab_Å": {"Si2–Rh(s)": [2.33], "Si2–Si(s)": [2.89], "F5–Si(s)": [1.7]}, "own_bonds_Å": {"F1–Si2": 1.61, "Si2–H3": 1.48, "Si2–H4": 1.54, "Si2–F5": 2.2}, "bader_charge_e": -0.39, "bader_charges_e": {"F1": -0.85, "Si2": 2.53, "H3": -0.63, "H4": -0.56, "F5": -0.88}, "work_function_eV": {"clean": 4.84, "with_it": 5.02}, "d_band_centre_of_the_bonded_atoms_when_clean_eV": -2.07, "largest_move_of_a_slab_atom_Å": 0.19, "wavenumbers_cm-1": "386i 57 102 122 159 218 257 370 518 679 738 834 851 1886 2214", "structure_Å": "F1 0.00 0.00 3.04; Si2 1.13 -0.20 1.91; H3 2.47 0.00 2.50; H4 0.87 -1.64 1.43; F5 1.05 2.00 1.84; Rh(s) 0.61 -0.36 -0.36; Si(s) 0.80 2.08 0.16"}}, "notes": ["Past the top further bonds part, to give SiHF* + F* + H*, so the path doesn't end at the equation's products, and any backward rate follows only from detailed balance."], "run_times": ["a search for a fragment's poses with the learned potential PET-MAD (101 atoms): 676 s on 16 vCPUs (Intel Xeon).", "a search for a step's saddles with the learned potential PET-MAD (101 atoms): 1,517 s on 16 vCPUs (AMD EPYC).", "rev-vdW-DF2 search for a saddle and its ends in our DFT code, with the learned potential PET-MAD choosing the steps (101 atoms): 1,350 s on 16 vCPUs (AMD EPYC).", "rev-vdW-DF2 relaxation of a slab in our DFT code (96 atoms): 34 s on 16 vCPUs (AMD EPYC).", "rev-vdW-DF2 single point on a slab in our DFT code, with a search for lower electronic states, 3 runs (96 to 101 atoms): 20 to 338 s each on 16 vCPUs (AMD EPYC, Intel Xeon).", "r²SCAN+rVV10 single point on a slab in our DFT code, with a search for lower electronic states, 2 runs (96 to 101 atoms): 98 to 119 s each on 16 vCPUs (AMD EPYC).", "optB88-vdW single point on a slab in our DFT code, with a search for lower electronic states, 2 runs (96 to 101 atoms): 34 to 42 s each on 16 vCPUs (AMD EPYC).", "RPBE single point on a slab in our DFT code, with a search for lower electronic states, 2 runs (96 to 101 atoms): 19 to 56 s each on 16 vCPUs (AMD EPYC, Intel Xeon).", "searches for saddles and their ends with a learned potential, and not DFT (101 atoms): 22 s on one shared H100.", "rev-vdW-DF2 force constants of an adsorbate by finite differences in our DFT code (101 atoms): 1,437 s on 16 vCPUs (Intel Xeon)."]}